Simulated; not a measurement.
{"formula": "MgHfCuIn", "space_group": "P4mm", "property": "orbital make-up of the electronic states", "method": {"name": "r²SCAN, with Löwdin's projections of the states", "program": "our DFT code", "known_error": "In our tests on 61 crystals, our DFT code and VASP agreed within 0.05 eV on a centre and 1 point on a share nine times in ten, but another choice of orbitals often changes a share by 10 to 60% of itself, and typically moves a centre by 0.1 eV, or by 0.3 for an early metal's d and 0.7 for a metal's p."}, "notes": ["Our DFT code projects the states on free atoms' orbitals, made orthogonal by Löwdin's method, and our own script averages over energy, so counts and shares are approximate.", "A shell's centre is the mean energy of the middle 80% of its filled states, over all its element's atoms, and its marks are the means around their 10% and 90% points. Its count includes its share of the bonds, so a formally empty shell has one too.", "Energies are from the Fermi level, and states are counted down to −12 eV, or −17 for Hf 5d, In 5s and In 5p. A shell may have gaps between its marks, so its centre is a mean and needn't be a level. Weight in a distant band can pull a mark far out, and the centre too.", "Densities of states are of both spins, and are converged to about 5%, except beside narrow peaks and in dips. Those at the Fermi level are averaged over about 0.1 eV, so beside a steep edge they take in its tail.", "The rest of the states lies in shells that aren't named, such as most elements' outer s, or in no orbital, as between the atoms. Most metals' empty p shells aren't projected on, so their neighbours' counts and shares take in part of that weight.", "These states are calculated without spin–orbit coupling, which would split Hf 5d and In 5p."], "caution": "The crystal's structure or ground state is in some doubt; see the notes after the results.", "structure": {"cell": {"a": 3.123, "c": 7.719}, "sites": [["Mg", "1a", 0, 0, 0], ["Hf", "1a", 0, 0, 0.4219], ["Cu", "1b", 0.5, 0.5, 0.2071], ["In", "1b", 0.5, 0.5, 0.7105]], "relaxed_in": "r²SCAN", "starting_structure": "a calculated one from the Alexandria database"}, "values": {"filled_shells": {"Hf 5d": {"electrons_per_atom": 3.3, "centre_eV": -2.01, "lower_mark_eV": -4.8, "upper_mark_eV": -0.2}, "Cu 3d": {"electrons_per_atom": 9.7, "centre_eV": -3.44, "lower_mark_eV": -4.0, "upper_mark_eV": -2.6}, "In 5s": {"electrons_per_atom": 1.2, "centre_eV": -5.93, "lower_mark_eV": -8.8, "upper_mark_eV": -2.0}, "In 5p": {"electrons_per_atom": 2.6, "centre_eV": -3.05, "lower_mark_eV": -7.0, "upper_mark_eV": -0.7}}, "states_at_the_fermi_level_per_eV_per_atom": 0.58, "mean_states_per_eV_per_atom_in_ranges_from_the_fermi_level": {"−1.5 to 0 eV": 0.54, "−0.3 to 0 eV": 0.61, "0 to 0.3 eV": 0.47, "0 to 1.5 eV": 0.34}, "shares_at_the_fermi_level_percent": {"Hf 5d": 60, "In 5p": 13, "Cu 3d": 7, "In 5s": 3, "the rest": 16}, "states_at_the_fermi_level_per_eV_per_atom_of_its_element": {"Hf 5d": 1.39, "Cu 3d": 0.16, "In 5s": 0.08, "In 5p": 0.3}}, "ground_state": {"method": "r²SCAN", "program": "our DFT code", "energy_above_hull_meV_per_atom": 74, "magnetic_order": "ferromagnetic", "kind_of_order_is_decided_in_this_method": false}, "notes_on_the_results": {"notes": ["Within 1.5 eV of the Fermi level the density of states, per eV and atom and averaged over about 0.1 eV, is highest (0.62) at −0.25 eV. Within 1.5 eV of the Fermi level it is lowest (0.21) at +1.15 eV.", "The remaining notes are on the crystal's structure and ground state.", "The magnetic order is undecided, since the lowest states are too close to rank with confidence. DFT often gives a metal weak moments that the real one lacks, so this one's may not be real."]}, "run_times": {"this_property": ["Our DFT code, r²SCAN single point with density of states (4 atoms, 605 k-points, 3,969-point k-mesh for the density of states, spin-polarised): 83 s on 4 vCPUs (AMD EPYC)."]}}